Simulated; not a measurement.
{"formula": "NiP2", "space_group": "C2/c", "property": "relaxed structure and ground state", "method": {"name": "r²SCAN", "program": "dft", "in_general": "The crystal is relaxed with density functional theory in a plane-wave PAW code, using r²SCAN, a meta-GGA functional, with spin. DFT starts from a learned potential's guess (PET-MAD or PET-OMat) where that lies near the starting structure, and from the starting structure too where the guess goes far. A few collinear magnetic orders are tried wherever a moment survives, and the relaxation keeps the starting symmetry unless such an order lowers it. All this is at 0 K, for perfectly ordered crystals, without zero-point energy, spin–orbit coupling, a Hubbard U or long-range dispersion forces."}, "values": {"volume_Å3_per_atom": 14.69, "density_g_per_cm3": 4.55, "formation_energy_eV_per_atom": -0.416, "cohesive_energy_eV_per_atom": 4.22, "band_gap_eV": 0.49, "least_direct_gap_eV": 0.54, "magnetic_order": "none"}, "structure": {"cell": {"a": 6.472, "b": 5.574, "c": 5.596, "beta": 119.16}, "sites": [["Ni", "4c", 0.25, 0.25, 0], ["P", "8f", 0.1953, 0.115, 0.3332]], "relaxed_in": "r²SCAN", "starting_structure": "a measured one from the Crystallography Open Database", "before_relaxation": {"space_group": "C2/c", "cell": {"a": 6.352, "b": 5.604, "c": 5.621, "beta": 119.62}, "sites": [["Ni", "4c", 0.25, 0.25, 0], ["P", "8f", 0.1995, 0.1153, 0.3361]]}}, "measured": ["Measured at an unlisted temperature: a = 6.352 Å, b = 5.604 Å, c = 5.621 Å and β = 119.62° (Kristallografiya 45, 974, 2000; COD 1526196). The relaxed volume is 1.4% larger. In the measured cell, the relaxed fractional coordinates put every atom within 0.03 Å of its measured place."], "notes_on_the_results": {"notes": ["Relaxed NiP₂: space group C2/c, 6 atoms in the primitive cell, 14.69 Å³ per atom, 4.55 g/cm³", "Neighbours: Ni has 4 P at 2.19 Å [NiP₄ square]. P has 2 Ni at 2.19 Å and 2 P at 2.23 Å. The shortest Ni–Ni distance is 3.08 Å.", "Formation energy: −0.416 eV per atom, from ferromagnetic fcc Ni (space group Fm-3m) and black P (space group Cmce; measured enthalpies usually start from red P or else from white P, which lies higher).", "Magnetism: no moments survive from a start with parallel spins.", "Band gap (r²SCAN): 0.49 eV, indirect, from a point near k = (0.45, 0.22, −0.44) to a point near k = (0.5, 0, −0.62). The least direct gap is 0.54 eV, at a point near k = (0.51, 0, −0.6). Here k is in the reciprocal axes of the conventional cell."]}, "run_times": {"this_calculation": ["r²SCAN single point, 3 runs (6 atoms): from 5 s (96 k-points, spin-polarised) to 8 s (441 k-points) on 4 vCPUs (AMD EPYC), summing to 21 s.", "r²SCAN relaxation (6 atoms, 216 k-points, 6 steps): 9 s on 4 vCPUs (AMD EPYC).", "r²SCAN single point with band energies (6 atoms, 240 k-points, bands at 398 k-points): 21 s on 16 vCPUs (Intel Xeon).", "r²SCAN single point with band energies, 3 runs (6 atoms, 240 k-points): from 6 s (bands at 45 k-points) to 8 s (bands at 89 k-points) on 4 vCPUs (AMD EPYC), summing to 21 s.", "Together these used 9.0 vCPU-minutes."]}}